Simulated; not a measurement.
{"formula": "Cr2Ru2N", "space_group": "R-3m", "property": "orbital make-up of the electronic states", "method": {"name": "r²SCAN, with Löwdin's projections of the states", "program": "our DFT code", "known_error": "In our tests on 61 crystals, our DFT code and VASP agreed within 0.05 eV on a centre and 1 point on a share nine times in ten, but another choice of orbitals often changes a share by 10 to 60% of itself, and typically moves a centre by 0.1 eV, or by 0.3 for an early metal's d and 0.7 for a metal's p."}, "notes": ["Our DFT code projects the states on free atoms' orbitals, made orthogonal by Löwdin's method, and our own script averages over energy, so counts and shares are approximate.", "A shell's centre is the mean energy of the middle 80% of its filled states, over all its element's atoms, and its marks are the means around their 10% and 90% points. Its count includes its share of the bonds, so a formally empty shell has one too.", "What a shell has below the lowest energy that is counted, as in the 2s bands of N, O and F, is left out, so its count can be short.", "Energies are from the Fermi level, and states are counted down to −12 eV. A shell may have gaps between its marks, so its centre is a mean and needn't be a level. Weight in a distant band can pull a mark far out, and the centre too.", "Densities of states are of both spins, and are converged to about 5%, except beside narrow peaks and in dips. Those at the Fermi level are averaged over about 0.1 eV, so beside a steep edge they take in its tail.", "The rest of the states lies in shells that aren't named, such as most elements' outer s, or in no orbital, as between the atoms. Most metals' empty p shells aren't projected on, so their neighbours' counts and shares take in part of that weight.", "The remaining notes are on the crystal's structure and ground state.", "r²SCAN can give a metal moments that are too large, or that the real one lacks, and can choose the wrong order.", "r²SCAN puts the magnetic metals Cr, Fe and Co too low in energy beside many of their compounds, so this crystal's energy above the hull may be too high."], "caution": "The crystal's structure or ground state is in some doubt; see the notes after the results.", "values": {"filled_shells": {"Cr 3d": {"electrons_per_atom": 4.8, "centre_eV": -2.67, "lower_mark_eV": -6.3, "upper_mark_eV": -0.6}, "Ru 4d": {"electrons_per_atom": 7.2, "centre_eV": -2.91, "lower_mark_eV": -5.1, "upper_mark_eV": -0.7}, "N 2p": {"electrons_per_atom": 4.1, "centre_eV": -6.05, "lower_mark_eV": -7.9, "upper_mark_eV": -2.7}}, "states_at_the_fermi_level_per_eV_per_atom": 0.59, "mean_states_per_eV_per_atom_in_ranges_from_the_fermi_level": {"−1.5 to 0 eV": 0.94, "−0.3 to 0 eV": 0.69, "0 to 0.3 eV": 0.68, "0 to 1.5 eV": 0.85}, "shares_at_the_fermi_level_percent": {"Ru 4d": 49, "Cr 3d": 43, "N 2p": 3, "the rest": 6}, "states_at_the_fermi_level_per_eV_per_atom_of_its_element": {"Cr 3d": 0.63, "Ru 4d": 0.72, "N 2p": 0.094}}, "structure": {"cell": {"a": 2.713, "c": 26.473}, "sites": [["Cr", "6c", 0, 0, 0.3796], ["Ru", "6c", 0, 0, 0.124], ["N", "3a", 0, 0, 0]], "relaxed_in": "r²SCAN", "starting_structure": "a calculated one, made by putting other elements into a structure from the Materials Project or the Crystallography Open Database and relaxing it with the learned potential PET-OMat"}, "ground_state": {"method": "r²SCAN", "program": "our DFT code", "energy_above_hull_meV_per_atom": 170, "magnetic_order": "antiferromagnetic"}, "notes_on_the_results": {"notes": ["Within 1.5 eV of the Fermi level the density of states, per eV and atom and averaged over about 0.1 eV, is highest (1.13) at −0.90 eV. Within 1.5 eV of the Fermi level it is lowest (0.59) at the Fermi level.", "The remaining notes are on the crystal's structure and ground state.", "In its magnetic order, a distortion strains the crystal by up to 0.2% and shifts atoms by up to 0.02 Å, which is averaged out in the structure that is given."]}, "run_times": {"this_property": ["Our DFT code, r²SCAN single point with density of states (20 atoms, 392 k-points, 2,366-point k-mesh for the density of states, spin-polarised): 2.0 min on 16 vCPUs (AMD EPYC)."]}}